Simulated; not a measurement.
{"material": "amorphous Si₄₁Ca₃₀Al₂₉ oxynitride with 29% N", "family": "silicate glasses and oxynitrides", "design": {"base": "Si", "second": "Ca", "second_percent": 30, "third": "Al", "third_percent": 29, "fourth": null, "fourth_percent": 0, "nitrogen": 29}, "nominal_atomic_percent": {"Al": 12.3, "Ca": 12.72, "N": 16.7, "O": 40.89, "Si": 17.39}, "method": "One cell of this glass, which learned potentials quenched from the melt and DFT then relaxed. One cell's values scatter about the glass's. Springs kept the hot anions from pairing. So fast a quench leaves more disorder than a real glass has, and the composition may really crystallise or unmix. VASP then calculated the cells in r²SCAN+rVV10 at one k-point, without spin. A cell counts as relaxed if no force is over 0.15 eV/Å. A learned potential proposes how the ions follow a strain or a field, and directions in which it slides are pinned. That can leave one cell's modulus a fifth too high. The moduli are Voigt's averages, an upper bound. Neighbours are counted within 1.32 times the cation's usual distance to its three nearest anions, and their means are over the cations. The mean bond length averages each kind of bond's median. The formation energy is from the elements' crystals and molecules, whose runs had their own cutoff and k-meshes, with no correction. The electrons' responses are plain r²SCAN's. The spectrum is of independent electrons on a finer mesh, with the empty bands raised by HSE06's shift. Tauc's line is fitted where α is 30,000 to 200,000 per cm, and no gap is given where it ends well below the cells' lowest transitions. The index is at 633 nm, from ε∞ in a finite field, with that spectrum's dispersion.", "check_against_measurements": {"summary": "Against measurements on dense films and bulk glasses of oxides and oxynitrides, this method's mean error, and its root-mean-square error in a change, were: density 1% low and 5% (45 cases); Young's modulus 18% low and 21% (29 cases); index 1% high and 3% (34 cases); dielectric constant κ 3% low and 37% (76 cases); Tauc gap 13% low and 23% (31 cases, and 1 with no value). Over amorphous materials of all sorts, they were 1% high and 2% for 50 bond lengths, and 1% high and 13% for 53 coordination numbers. No formation energy or thermal conductivity was compared.", "properties": {"density": {"bar": "met", "least_change_taken_as_resolved": "12%"}, "Young's modulus": {"bar": "missed, with an error in a change of 21% (23% among films), against a bar of 11% and 64% for predicting no change", "least_change_taken_as_resolved": "26%"}, "refractive index": {"bar": "missed, with an error in a change of 4.1% among films, against a bar of 3.5% and 19% for predicting no change", "least_change_taken_as_resolved": "7%"}, "dielectric constant κ": {"bar": "missed, with an error in a change of 37% (45% among films), against a bar of 15% and 90% for predicting no change", "least_change_taken_as_resolved": "57%"}, "Tauc gap": {"bar": "missed, with an error in a change of 23%, against a bar of 9% and 39% for predicting no change", "least_change_taken_as_resolved": "26%"}, "mean bond length": {"bar": "missed, with an error in a change of 2.7% among films, against a bar of 2% and 22% for predicting no change", "least_change_taken_as_resolved": "4%"}, "mean coordination number": {"bar": "missed, with an error in a change of 13% (15% among films), against a bar of 10% and 69% for predicting no change", "least_change_taken_as_resolved": "17%"}}}, "atoms_in_the_cell": {"Al": 13, "Ca": 13, "N": 17, "O": 41, "Si": 17}, "density_g_per_cm3": 2.947, "youngs_modulus_gpa": 120.91, "mean_coordination": 4.674, "mean_bond_length_angstrom": 2.015, "formation_energy_ev_per_atom": -2.606, "bulk_modulus_gpa": 88.283, "shear_modulus_gpa": 47.537, "failures": [], "structure_from_the_learned_potential": {"cubic_cell_side_angstrom": 10.821, "positions_angstrom": {"Al": [[7.63, 8.215, 9.663], [4.616, 8.57, 9.494], [7.255, 7.328, 1.917], [2.813, 4.747, 5.973], [3.43, 4.303, 9.186], [9.229, 9.689, 0.937], [2.903, 5.345, 1.076], [2.333, 1.43, 9.606], [5.937, 3.367, 5.775], [10.402, 3.299, 2.231], [6.564, 8.062, 4.851], [6.557, 3.548, 8.81], [6.572, 0.465, 4.124]], "Ca": [[3.537, 10.469, 2.241], [10.056, 0.497, 4.241], [2.244, 7.961, 4.831], [0.257, 5.307, 4.398], [0.979, 8.162, 1.883], [3.944, 9.729, 6.641], [5.194, 6.427, 7.301], [5.293, 2.889, 0.901], [0.236, 5.438, 10.562], [9.653, 7.546, 6.667], [7.038, 0.328, 7.012], [4.747, 5.652, 3.853], [9.462, 3.137, 7.162]], "N": [[7.963, 7.659, 3.57], [3.83, 4.17, 2.182], [6.072, 7.35, 9.383], [7.11, 5.798, 0.725], [1.289, 3.63, 6.244], [2.563, 5.381, 7.878], [6.986, 4.358, 4.554], [4.748, 9.212, 0.526], [7.549, 8.878, 0.728], [7.137, 4.037, 7.135], [8.045, 1.577, 4.182], [4.216, 6.529, 0.451], [10.532, 9.709, 8.432], [2.295, 2.843, 8.427], [3.482, 7.973, 8.179], [5.524, 1.656, 5.203], [5.197, 4.581, 9.562]], "O": [[9.698, 9.615, 2.629], [3.198, 1.345, 6.456], [3.987, 1.41, 10.255], [3.15, 8.205, 2.532], [1.014, 1.601, 10.676], [1.672, 9.655, 6.309], [2.546, 5.763, 4.634], [9.435, 9.338, 5.216], [1.412, 10.326, 1.541], [1.021, 7.327, 9.282], [3.061, 2.604, 4.286], [5.601, 7.464, 2.538], [10.686, 4.401, 8.575], [8.886, 1.157, 8.028], [7.231, 6.762, 6.132], [7.862, 9.717, 8.713], [3.62, 10.721, 4.397], [2.347, 4.411, 10.517], [10.786, 7.55, 3.874], [9.349, 5.261, 5.993], [2.19, 0.003, 8.617], [7.353, 3.334, 2.045], [10.36, 8.519, 0.203], [2.515, 1.734, 1.969], [9.181, 7.441, 9.074], [1.07, 7.112, 6.707], [4.876, 7.646, 5.319], [10.634, 1.561, 2.186], [1.149, 3.769, 2.832], [5.088, 10.21, 8.669], [6.052, 10.698, 2.461], [6.565, 9.83, 5.193], [1.397, 6.118, 1.461], [7.549, 3.428, 10.264], [5.95, 1.864, 8.54], [4.518, 4.4, 6.032], [9.29, 0.143, 10.58], [9.46, 3.763, 3.609], [6.3, 0.522, 10.806], [0.581, 1.117, 6.899], [9.567, 4.246, 0.972]], "Si": [[6.223, 10.006, 0.969], [5.675, 6.035, 10.446], [1.104, 1.04, 1.337], [1.28, 4.207, 7.916], [3.892, 1.368, 4.969], [4.363, 7.832, 1.52], [5.297, 0.754, 9.525], [10.543, 8.302, 9.435], [9.412, 8.473, 3.837], [9.158, 10.727, 8.989], [7.915, 3.188, 3.66], [2.09, 7.091, 7.977], [1.037, 10.411, 7.553], [7.933, 4.276, 0.766], [1.878, 2.144, 6.889], [7.736, 5.191, 5.915], [2.662, 3.17, 2.798]]}}, "structure_relaxed_by_dft": {"cubic_cell_side_angstrom": 10.812, "positions_angstrom": {"Al": [[7.62, 8.212, 9.647], [4.604, 8.566, 9.476], [7.25, 7.317, 1.92], [2.813, 4.727, 5.96], [3.428, 4.289, 9.18], [9.227, 9.69, 0.944], [2.896, 5.343, 1.074], [2.33, 1.435, 9.605], [5.935, 3.361, 5.776], [10.389, 3.29, 2.239], [6.56, 8.052, 4.85], [6.559, 3.543, 8.802], [6.559, 0.459, 4.116]], "Ca": [[3.535, 10.465, 2.233], [10.04, 0.497, 4.258], [2.256, 7.946, 4.825], [0.257, 5.31, 4.398], [0.972, 8.158, 1.892], [3.964, 9.712, 6.609], [5.184, 6.414, 7.298], [5.298, 2.877, 0.914], [0.234, 5.427, 10.559], [9.64, 7.533, 6.663], [7.049, 0.334, 6.993], [4.746, 5.652, 3.849], [9.479, 3.141, 7.149]], "N": [[7.956, 7.639, 3.575], [3.832, 4.169, 2.178], [6.059, 7.346, 9.371], [7.098, 5.793, 0.731], [1.28, 3.625, 6.24], [2.573, 5.379, 7.867], [6.979, 4.356, 4.552], [4.741, 9.21, 0.517], [7.542, 8.872, 0.728], [7.142, 4.031, 7.129], [8.033, 1.565, 4.18], [4.209, 6.525, 0.451], [10.525, 9.697, 8.423], [2.297, 2.841, 8.419], [3.476, 7.976, 8.158], [5.517, 1.656, 5.19], [5.195, 4.577, 9.549]], "O": [[9.691, 9.607, 2.638], [3.198, 1.343, 6.452], [3.987, 1.411, 10.248], [3.143, 8.206, 2.526], [1.006, 1.625, 10.67], [1.684, 9.641, 6.296], [2.548, 5.75, 4.625], [9.409, 9.33, 5.229], [1.414, 10.315, 1.517], [1.022, 7.313, 9.27], [3.043, 2.608, 4.29], [5.594, 7.476, 2.532], [10.682, 4.416, 8.568], [8.889, 1.164, 8.018], [7.221, 6.759, 6.132], [7.858, 9.715, 8.702], [3.613, 10.716, 4.383], [2.343, 4.416, 10.503], [10.78, 7.553, 3.885], [9.345, 5.263, 5.986], [2.185, 0.007, 8.62], [7.35, 3.329, 2.054], [10.347, 8.506, 0.21], [2.511, 1.732, 1.971], [9.169, 7.428, 9.073], [1.066, 7.102, 6.693], [4.865, 7.626, 5.309], [10.623, 1.551, 2.2], [1.146, 3.772, 2.823], [5.09, 10.201, 8.65], [6.038, 10.701, 2.454], [6.542, 9.818, 5.193], [1.393, 6.123, 1.458], [7.53, 3.423, 10.269], [5.947, 1.867, 8.521], [4.517, 4.393, 6.029], [9.294, 0.147, 10.573], [9.457, 3.75, 3.624], [6.303, 0.519, 10.784], [0.581, 1.102, 6.886], [9.559, 4.248, 0.986]], "Si": [[6.219, 9.999, 0.964], [5.668, 6.031, 10.437], [1.099, 1.043, 1.336], [1.286, 4.211, 7.908], [3.887, 1.373, 4.963], [4.355, 7.831, 1.512], [5.296, 0.754, 9.507], [10.536, 8.29, 9.43], [9.397, 8.466, 3.845], [9.156, 10.723, 8.98], [7.909, 3.18, 3.672], [2.09, 7.081, 7.963], [1.044, 10.392, 7.545], [7.924, 4.275, 0.777], [1.872, 2.139, 6.887], [7.728, 5.183, 5.911], [2.659, 3.174, 2.796]]}}, "run_times": ["melt and quench on the learned potential PET-MAD-S 1.6 (with VASP's single points, to correct its pressure), 6 runs (97 to 101 atoms): 6,292 to 8,273 s each on 4 vCPUs (AMD EPYC).", "r²SCAN+rVV10 relaxation in VASP, 6 runs (97 to 101 atoms): 165 to 512 s each on 16 vCPUs (AMD EPYC, Intel Xeon).", "r²SCAN response to a field in VASP, 4 runs (97 to 101 atoms): 921 to 1,752 s each on 16 vCPUs (AMD EPYC, Intel Xeon).", "r²SCAN+rVV10 force constants in VASP, 4 runs (97 to 101 atoms): 494 to 1,217 s each on 16 vCPUs (AMD EPYC, Intel Xeon).", "r²SCAN+rVV10 elastic constants in VASP, 6 runs (97 to 101 atoms): 445 to 934 s each on 16 vCPUs (AMD EPYC, Intel Xeon).", "HSE06 levels in VASP, 4 runs (97 to 101 atoms): 94 to 353 s each on 16 vCPUs (AMD EPYC, Intel Xeon).", "r²SCAN optical spectrum in VASP, 4 runs (97 to 101 atoms): 410 to 772 s each on 16 vCPUs (AMD EPYC)."]}